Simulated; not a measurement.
{"formula": "Zr3FeAl3Sn2", "space_group": "P-62m", "property": "relaxed structure and formation energy", "method": {"name": "r²SCAN", "program": "dft", "known_error": "On magnetic metals in our tests, it missed measured formation enthalpies by 0.08 eV per atom and volumes by 2% on average. Its competing phases and elements may have used any of our builds. Put on one zero, their energies agreed within 0.13 meV per atom in nine of ten, but about one magnetic run in fifty ended in another state."}, "notes": ["A learned potential took the relaxation's first steps, and DFT finished it. No distortion of lower symmetry was looked for, except any that an order of spins or orbitals brings, so the crystal may be unstable against one.", "The values with spin–orbit coupling rest on a further run, with no atom moved and the spins started along c. All the others leave it out.", "The hull is built from a list of measured and predicted phases of these elements, in the same method. Most of those were relaxed by a learned potential and then loosely by DFT, which in a few left the potential's cell as it was.", "In our tests the cohesive energies of 22 transition metals missed by 0.4 eV per atom on average, and a compound carries its elements' errors in proportion.", "The states at the Fermi level are averaged over about 0.1 eV.", "Our list of phases has no other structure of this formula, so none was compared.", "r²SCAN puts the magnetic metals Cr, Fe and Co too low in energy beside many of their compounds, so one that has been made can seem unstable, most of all where that element is among its competing phases. In our tests, the formation energies of CoSb, Co₂P, Zr₂Co, HfCo₂, FeGe, FeSi and Cr₃Si lay about 0.1 to 0.2 eV per atom above measured ones, but those of Pt's alloys with Cr or Fe (CrPt₃, FePt, FePt₃ and Fe₃Pt) lay about as far below. r²SCAN puts grey tin, the reference for Sn, about 0.1 eV per atom too far below white tin, the metal (against the real difference in Mehl et al., arXiv:2010.07168). So a metal's formation energy can be about 0.1 eV too high for each Sn atom, as our fit to measured intermetallics also finds, with a wide scatter. That changes its energy above the hull only where elemental Sn is a competing phase.", "r²SCAN can give a metal moments that are too large, or that the real one lacks, and can choose the wrong order."], "structure": {"cell": {"a": 7.003, "c": 4.036}, "sites": [["Zr", "3f", 0.37, 0, 0], ["Fe", "1a", 0, 0, 0], ["Al", "3g", 0.7762, 0, 0.5], ["Sn", "2d", "1/3", "2/3", 0.5]], "relaxed_in": "r²SCAN", "before_relaxation": {"source": "a calculated one from the Alexandria database", "space_group": "P-62m", "cell": {"a": 7.027, "c": 4.046}, "sites": [["Zr", "3f", 0.3697, 0, 0], ["Fe", "1a", 0, 0, 0], ["Al", "3g", 0.7774, 0, 0.5], ["Sn", "2d", "1/3", "2/3", 0.5]]}}, "values": {"formation_energy_eV_per_atom": -0.439, "energy_above_hull_meV_per_atom": 94, "cohesive_energy_eV_per_atom": 4.78, "band_gap_eV": 0.0, "states_at_fermi_level_per_eV_per_atom": 0.44, "unenhanced_sommerfeld_coefficient_mJ_per_K2_per_mol_of_atoms": 1.03, "density_g_per_cm3": 6.28, "volume_Å3_per_atom": 19.05, "magnetic_order": "antiferromagnetic", "kind_of_order_is_decided_in_this_method": true, "net_moment_μB_per_formula_unit": 0.0, "formation_energy_with_spin_orbit_eV_per_atom": -0.441, "band_gap_with_spin_orbit_eV": 0.0, "states_at_fermi_level_with_spin_orbit_per_eV_per_atom": 0.44, "dimensions_of_bonding": 3, "is_polar": false, "nearest_neighbours_Å": {"Fe–Al": 2.56, "Zr–Fe": 2.59, "Al–Sn": 2.8}, "neighbours": {"Zr": "1 Fe at 2.59 Å, 4 Sn at 3.00 Å and 4 Al at 3.03 Å", "Fe": "6 Al at 2.56 Å and 3 Zr at 2.59 Å", "Al": "2 Fe at 2.56 Å, 2 Al at 2.71 Å, 2 Sn at 2.80 Å and 4 Zr at 3.03 Å", "Sn": "3 Al at 2.80 Å and 6 Zr at 3.00 Å"}, "shortest_distances_of_other_pairs_Å": {"Zr–Zr": 3.84}, "lowest_mixture_of_other_formulas": [{"formula": "Zr5Sn4", "space_group": "P6_3/mcm", "share_of_atoms": 0.417, "formation_energy_eV_per_atom": -0.65, "structure_is_from": "the Materials Project"}, {"formula": "ZrFe4Al8", "space_group": "I4/mmm", "share_of_atoms": 0.361, "formation_energy_eV_per_atom": -0.379, "structure_is_from": "the Materials Project"}, {"formula": "ZrAl2", "space_group": "P6_3/mmc", "share_of_atoms": 0.167, "formation_energy_eV_per_atom": -0.607, "structure_is_from": "the Materials Project"}, {"formula": "ZrSn2", "space_group": "Fddd", "share_of_atoms": 0.056, "formation_energy_eV_per_atom": -0.434, "structure_is_from": "the Materials Project"}], "energy_above_that_mixture_meV_per_atom": 94}, "notes_on_the_results": {"notes": ["The formation energy is relative to ω-Zr (lower in r²SCAN than its usual form), ferromagnetic bcc Fe, fcc Al and grey Sn."]}, "run_times": {"relaxation_and_ground_state": ["The learned potential PET-OMat, first guess at the structure, which DFT may not use (9 atoms): 9 s on 4 vCPUs (AMD EPYC).", "r²SCAN single point, 9 runs (9 atoms): from 17 s (96 k-points, spin-polarised) to 96 s (588 k-points, spin-polarised) on 4 vCPUs (Intel Xeon), summing to 6.7 min.", "r²SCAN single point, 9 runs (spin-polarised): from 16 s (18 atoms, 180 k-points, light settings) to 79 s (36 atoms, 120 k-points, light settings) on 16 vCPUs, summing to 4.8 min.", "r²SCAN relaxation, 3 runs (spin-polarised): from 18 s (18 atoms, 128 k-points, 5 steps) to 29 s (9 atoms, 243 k-points, 6 steps) on 16 vCPUs, summing to 70 s.", "r²SCAN single point with band energies (18 atoms, 288 k-points, bands at 78 k-points, spin-polarised): 74 s on 16 vCPUs (Intel Xeon).", "r²SCAN single point with density of states (18 atoms, 4×4×4 k-mesh, 8×8×8 k-mesh for the density of states, spin-polarised): 29 s on 16 vCPUs (Intel Xeon).", "r²SCAN+SOC single point with density of states (18 atoms, 4×4×4 k-mesh, 8×8×8 k-mesh for the density of states): 92 s on 16 vCPUs (Intel Xeon).", "Together these used 2.9 vCPU-hours."]}}